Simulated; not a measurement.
{"series": "Ions by the loss of X from Sn(NMe2)X3, in the gas", "what_changes": "the ligand X", "about": "These values are gathered from the members' own records, and the series may have further members that aren't given here. A pair of members is compared in the methods that have both. The methods disagree on it if two put it in opposite orders, each by more than any stated margin, and it's otherwise too close to tell if one is within that margin. Signs are counted likewise. A percentage is null where the mean size is within the margin. Agreement between methods doesn't show that they're right.", "quantities": [{"quantity": "the threshold at 0 K of dissociative attachment, with the electron on what is lost, in eV", "methods_and_checks": ["A threshold is the least energy that an electron has to bring for the parts at rest, with no barrier or resonance calculated, and a negative one means that the step gives out energy. Single points in PySCF, in a triple-zeta basis with diffuse functions (quadruple zeta for CCSD(T)), on ωB97X-D3(BJ) structures, with a shared spin–orbit shift and, unless the value is vertical, zero-point energy. A member may never have been made. Each ion has the lowest form that any start reached. Other isomers weren't searched for, and may lie lower. Thresholds of attachment aren't checked against measurements."], "members": [{"member": "e⁻ + SnH3(NMe2) → SnH2(NMe2) + H⁻ (X = H)", "ωB97M-V": 2.24, "PBE0-D3(BJ)": 2.25, "r²SCAN-D4": 2.11, "B2GP-PLYP-D3(BJ)": 2.38, "CCSD(T)": 2.3}, {"member": "e⁻ + SnMe3(NMe2) → SnMe2(NMe2) + CH3⁻ (X = Me)", "ωB97M-V": 2.78, "PBE0-D3(BJ)": 2.77, "r²SCAN-D4": 2.58, "B2GP-PLYP-D3(BJ)": 2.79, "CCSD(T)": 2.79}, {"member": "e⁻ + SnCl3(NMe2) → SnCl2(NMe2) + Cl⁻ (X = Cl)", "ωB97M-V": -0.29, "PBE0-D3(BJ)": -0.34, "r²SCAN-D4": -0.48, "B2GP-PLYP-D3(BJ)": -0.29, "CCSD(T)": -0.16}], "agreement": {"margin": 0.05, "all methods": {"on_each_member's_sign": {"agree": 3, "disagree": 0}, "on_each_pair's_order": {"agree": 3, "disagree": 0}}, "PBE0-D3(BJ) against ωB97M-V": {"on_each_member's_sign": {"agree": 3, "disagree": 0}, "on_each_pair's_order": {"agree": 3, "disagree": 0}, "mean_difference": -0.0167, "mean_absolute_difference_as_percent_of_the_mean_size": 1.3, "mean_absolute_difference_in_changes_between_members_as_percent_of_their_mean_size": 2.0}, "r²SCAN-D4 against ωB97M-V": {"on_each_member's_sign": {"agree": 3, "disagree": 0}, "on_each_pair's_order": {"agree": 3, "disagree": 0}, "mean_difference": -0.173, "mean_absolute_difference_as_percent_of_the_mean_size": 9.8, "mean_absolute_difference_in_changes_between_members_as_percent_of_their_mean_size": 2.3}, "B2GP-PLYP-D3(BJ) against ωB97M-V": {"on_each_member's_sign": {"agree": 3, "disagree": 0}, "on_each_pair's_order": {"agree": 3, "disagree": 0}, "mean_difference": 0.05, "mean_absolute_difference_as_percent_of_the_mean_size": 2.8, "mean_absolute_difference_in_changes_between_members_as_percent_of_their_mean_size": 4.6}, "CCSD(T) against ωB97M-V": {"on_each_member's_sign": {"agree": 3, "disagree": 0}, "on_each_pair's_order": {"agree": 3, "disagree": 0}, "mean_difference": 0.0667, "mean_absolute_difference_as_percent_of_the_mean_size": 3.8, "mean_absolute_difference_in_changes_between_members_as_percent_of_their_mean_size": 3.9}}}, {"quantity": "the threshold at 0 K of dissociative ionisation, in eV", "methods_and_checks": ["A threshold is the least energy that an electron has to bring for the parts at rest, with no barrier or resonance calculated, and a negative one means that the step gives out energy. Single points in PySCF, in a triple-zeta basis with diffuse functions (quadruple zeta for CCSD(T)), on ωB97X-D3(BJ) structures, with a shared spin–orbit shift and, unless the value is vertical, zero-point energy. A member may never have been made. Each ion has the lowest form that any start reached. Other isomers weren't searched for, and may lie lower. The check that follows covers only the members that are marked as within it. On 16 measured thresholds of dissociative ionisation (of halomethanes, three hydrides and three carbonyls), ωB97M-V is off by a mean of 0.25 eV (2.1%), which passes the limit of 3% that was set beforehand, as do its trends."], "members": [{"member": "e⁻ + SnH3(NMe2) → SnH2(NMe2)⁺ + H + 2 e⁻ (X = H)", "ωB97M-V": 9.64, "PBE0-D3(BJ)": 9.5, "r²SCAN-D4": 9.54, "B2GP-PLYP-D3(BJ)": 9.45, "CCSD(T)": 9.59}, {"member": "e⁻ + SnMe3(NMe2) → SnMe2(NMe2)⁺ + CH3 + 2 e⁻ (X = Me)", "ωB97M-V": 8.85, "PBE0-D3(BJ)": 8.7, "r²SCAN-D4": 8.55, "B2GP-PLYP-D3(BJ)": 8.68, "CCSD(T)": 8.81}, {"member": "e⁻ + SnCl3(NMe2) → SnCl2(NMe2)⁺ (rearranged) + Cl + 2 e⁻ (X = Cl)", "note": "SnCl2(NMe2)⁺ has 1 new Cl–N contact at a bonding distance (1.75 Å). So this value isn't comparable with an intact ion's. In ωB97M-V the form found of SnCl2(NMe2)⁺ lies 1.09 eV above SnCl2 and NMe2⁺ (rearranged), so it's at best metastable, and a loose complex of those would be lower.", "ωB97M-V": 11.17, "PBE0-D3(BJ)": 11.14, "r²SCAN-D4": 11.23, "B2GP-PLYP-D3(BJ)": 11.05, "CCSD(T)": 11.21}], "agreement": {"margin": 0.05, "all methods": {"on_each_member's_sign": {"agree": 3, "disagree": 0}, "on_each_pair's_order": {"agree": 3, "disagree": 0}}, "PBE0-D3(BJ) against ωB97M-V": {"on_each_member's_sign": {"agree": 3, "disagree": 0}, "on_each_pair's_order": {"agree": 3, "disagree": 0}, "mean_difference": -0.107, "mean_absolute_difference_as_percent_of_the_mean_size": 1.1, "mean_absolute_difference_in_changes_between_members_as_percent_of_their_mean_size": 5.2}, "r²SCAN-D4 against ωB97M-V": {"on_each_member's_sign": {"agree": 3, "disagree": 0}, "on_each_pair's_order": {"agree": 3, "disagree": 0}, "mean_difference": -0.113, "mean_absolute_difference_as_percent_of_the_mean_size": 1.6, "mean_absolute_difference_in_changes_between_members_as_percent_of_their_mean_size": 15.5}, "B2GP-PLYP-D3(BJ) against ωB97M-V": {"on_each_member's_sign": {"agree": 3, "disagree": 0}, "on_each_pair's_order": {"agree": 3, "disagree": 0}, "mean_difference": -0.16, "mean_absolute_difference_as_percent_of_the_mean_size": 1.6, "mean_absolute_difference_in_changes_between_members_as_percent_of_their_mean_size": 3.0}, "CCSD(T) against ωB97M-V": {"on_each_member's_sign": {"agree": 3, "disagree": 0}, "on_each_pair's_order": {"agree": 3, "disagree": 0}, "mean_difference": -0.0167, "mean_absolute_difference_as_percent_of_the_mean_size": 0.4, "mean_absolute_difference_in_changes_between_members_as_percent_of_their_mean_size": 3.9}}}, {"quantity": "the threshold at 0 K of dissociative attachment, with the electron on what remains, in eV", "methods_and_checks": ["A threshold is the least energy that an electron has to bring for the parts at rest, with no barrier or resonance calculated, and a negative one means that the step gives out energy. Single points in PySCF, in a triple-zeta basis with diffuse functions (quadruple zeta for CCSD(T)), on ωB97X-D3(BJ) structures, with a shared spin–orbit shift and, unless the value is vertical, zero-point energy. A member may never have been made. Each ion has the lowest form that any start reached. Other isomers weren't searched for, and may lie lower. Thresholds of attachment aren't checked against measurements."], "members": [{"member": "e⁻ + SnH3(NMe2) → SnH2(NMe2)⁻ + H (X = H)", "ωB97M-V": 1.11, "PBE0-D3(BJ)": 1.06, "r²SCAN-D4": 1.03, "B2GP-PLYP-D3(BJ)": 1.07, "CCSD(T)": 1.1}, {"member": "e⁻ + SnMe3(NMe2) → SnMe2(NMe2)⁻ + CH3 (X = Me)", "ωB97M-V": 1.12, "PBE0-D3(BJ)": 1.11, "r²SCAN-D4": 0.87, "B2GP-PLYP-D3(BJ)": 1.06, "CCSD(T)": 1.08}, {"member": "e⁻ + SnCl3(NMe2) → SnCl2(NMe2)⁻ + Cl (X = Cl)", "ωB97M-V": 0.16, "PBE0-D3(BJ)": 0.21, "r²SCAN-D4": 0.2, "B2GP-PLYP-D3(BJ)": 0.1, "CCSD(T)": 0.16}], "agreement": {"margin": 0.05, "all methods": {"on_each_member's_sign": {"agree": 3, "disagree": 0}, "on_each_pair's_order": {"agree": 2, "disagree": 0, "too_close_to_tell": 1}}, "PBE0-D3(BJ) against ωB97M-V": {"on_each_member's_sign": {"agree": 3, "disagree": 0}, "on_each_pair's_order": {"agree": 2, "disagree": 0, "too_close_to_tell": 1}, "mean_difference": -0.00333, "mean_absolute_difference_as_percent_of_the_mean_size": 4.6, "mean_absolute_difference_in_changes_between_members_as_percent_of_their_mean_size": 10.4}, "r²SCAN-D4 against ωB97M-V": {"on_each_member's_sign": {"agree": 3, "disagree": 0}, "on_each_pair's_order": {"agree": 2, "disagree": 0, "too_close_to_tell": 1}, "mean_difference": -0.0967, "mean_absolute_difference_as_percent_of_the_mean_size": 15.5, "mean_absolute_difference_in_changes_between_members_as_percent_of_their_mean_size": 30.2}, "B2GP-PLYP-D3(BJ) against ωB97M-V": {"on_each_member's_sign": {"agree": 3, "disagree": 0}, "on_each_pair's_order": {"agree": 2, "disagree": 0, "too_close_to_tell": 1}, "mean_difference": -0.0533, "mean_absolute_difference_as_percent_of_the_mean_size": 6.7, "mean_absolute_difference_in_changes_between_members_as_percent_of_their_mean_size": 2.1}, "CCSD(T) against ωB97M-V": {"on_each_member's_sign": {"agree": 3, "disagree": 0}, "on_each_pair's_order": {"agree": 2, "disagree": 0, "too_close_to_tell": 1}, "mean_difference": -0.0167, "mean_absolute_difference_as_percent_of_the_mean_size": 2.1, "mean_absolute_difference_in_changes_between_members_as_percent_of_their_mean_size": 4.2}}}]}